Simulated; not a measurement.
{"formula": "Cu2O(SeO3)", "space_group": "P2_13", "property": "phonon spectrum", "method": {"name": "harmonic phonons by finite displacements in r²SCAN", "program": "The DFT code for the forces and phonopy 4.13 for the interpolation, with our own scripts for the force constants and sums", "known_error": "In our tests of r²SCAN on magnetic insulators, mostly with a U, the highest optical frequency at Γ, without any longitudinal shift, was typically 1% from the measured one and at worst 35% (17 crystals), and the entropy, which lacks the spins' part, up to 22% too low (4)."}, "notes": ["The force constants are from frozen waves at 4 distinct wavevectors, on a superlattice that is at least 17 Å across.", "The LO–TO splitting is from Born charges and ε∞ found by perturbation theory with PBEsol+U, on the crystal as relaxed in PBEsol+U, with a U of 7 eV on Cu, so the longitudinal modes and the highest frequency are less sure than the rest.", "The optical frequencies at Γ are without the shift of the longitudinal modes.", "The sums over the modes are given whether or not the crystal survives to each temperature, and leave out anharmonicity, thermal expansion and the spins' part.", "The forces are those of its calculated ferrimagnetic order at 0 K.", "An instability between the calculated wavevectors could be missed, as could a weak one to a uniform strain.", "The Debye temperature is that of a Debye spectrum with the same mean frequency, and can lie far from the usual one, which rests on the sound waves.", "The dispersion's lines are in the reciprocal axes of the conventional cell, and run from Γ up to the wave that doubles the primitive cell. A point with * is interpolated, which is least sure for the lowest branches, and can make a real mode imaginary. At ζ = 0 the longitudinal modes have their shift for that direction. Only the lowest and the highest modes are listed, and … stands for the rest.", "The remaining notes are on the crystal's structure and ground state.", "A real form can lie above another if it is made at high pressure or temperature. DFT can also misrank two forms, as r²SCAN puts rutile above anatase, and hcp Co above bcc.", "r²SCAN binds monovalent Cu in oxides too weakly against divalent Cu and the metal, by about 0.1 eV for each Cu atom in our test against measurement. So it makes Cu₂O unstable against CuO and Cu, though the real one is stable.", "r²SCAN can choose the wrong magnetic order, or give one to a crystal that really has none."], "caution": "The crystal's structure or ground state is in some doubt; see the notes after the results.", "structure": {"cell": {"a": 8.927}, "sites": [["Cu", "4a", 0.3641, 0.3641, 0.3641], ["Cu", "12b", 0.1173, 0.3768, 0.1263], ["Se", "4a", 0.0388, 0.0388, 0.0388], ["Se", "4a", 0.7917, 0.7917, 0.7917], ["O", "4a", 0.2396, 0.2396, 0.2396], ["O", "4a", 0.4872, 0.4872, 0.4872], ["O", "12b", 0.0176, 0.2832, 0.7317], ["O", "12b", 0.0199, 0.7194, 0.438]], "relaxed_in": "r²SCAN", "starting_structure": "a calculated one from the Materials Project"}, "values": {"has_imaginary_modes": false, "highest_frequency_cm-1": 800, "optical_frequencies_at_gamma_cm-1": [47, 47, 58, 58, 58, 70, 79, 79, 79, 87, 87, 87, 95, 95, 96, 96, 96, 99, 99, 99, 112, 116, 116, 118, 118, 118, 124, 124, 124, 138, 138, 138, 142, 142, 142, 145, 145, 145, 151, 151, 151, 162, 163, 163, 163, 170, 170, 172, 172, 172, 182, 182, 182, 185, 190, 190, 191, 191, 191, 195, 195, 195, 202, 202, 202, 212, 212, 212, 227, 227, 246, 246, 246, 262, 262, 262, 282, 295, 295, 295, 309, 309, 309, 315, 315, 315, 320, 322, 322, 327, 329, 329, 329, 374, 374, 374, 388, 389, 389, 392, 392, 392, 407, 407, 407, 426, 426, 426, 429, 429, 438, 438, 438, 463, 463, 463, 465, 465, 466, 466, 466, 481, 492, 492, 492, 508, 508, 511, 511, 511, 522, 522, 522, 550, 550, 550, 550, 565, 574, 574, 574, 680, 680, 687, 687, 687, 696, 696, 696, 704, 704, 716, 716, 716, 740, 740, 740, 788, 788, 788, 793, 795, 795, 795, 798], "highest_longitudinal_frequency_at_gamma_cm-1": 800, "frequencies_at_zone_boundary_cm-1": {"X": [37, 37, 43, 43, 66, 66, 67, 67, 70, 70, 76, 76, 80, 80, 88, 88, 94, 94, 96, 96, 104, 104, 110, 110, 114, 114, 114, 114, 122, 122, 126, 126, 128, 128, 135, 135, 142, 142, 143, 143, 148, 148, 152, 152, 163, 163, 167, 167, 168, 168, 175, 175, 176, 176, 181, 181, 186, 186, 187, 187, 194, 194, 196, 196, 204, 204, 207, 207, 216, 216, 221, 221, 227, 227, 248, 248, 261, 261, 287, 287, 296, 296, 300, 300, 302, 302, 311, 311, 319, 319, 326, 326, 326, 326, 329, 329, 377, 377, 380, 380, 391, 391, 392, 392, 402, 402, 409, 409, 422, 422, 428, 428, 433, 433, 443, 443, 458, 458, 463, 463, 465, 465, 470, 470, 487, 487, 495, 495, 508, 508, 511, 511, 522, 522, 524, 524, 548, 548, 555, 555, 570, 570, 578, 578, 683, 683, 686, 686, 694, 694, 701, 701, 703, 703, 714, 714, 737, 737, 742, 742, 787, 787, 792, 792, 796, 796, 797, 797], "R": [50, 50, 50, 50, 52, 52, 52, 52, 79, 79, 79, 79, 92, 92, 92, 92, 92, 92, 92, 92, 107, 107, 107, 107, 109, 109, 109, 109, 125, 125, 125, 125, 135, 135, 135, 135, 137, 137, 137, 137, 155, 155, 155, 155, 166, 166, 166, 166, 166, 166, 166, 166, 175, 175, 175, 175, 191, 191, 191, 191, 194, 194, 194, 194, 211, 211, 211, 211, 224, 224, 224, 224, 225, 225, 225, 225, 280, 280, 280, 280, 293, 293, 293, 293, 307, 307, 307, 307, 322, 322, 322, 322, 328, 328, 328, 328, 383, 383, 383, 383, 384, 384, 384, 384, 406, 406, 406, 406, 428, 428, 428, 428, 433, 433, 433, 433, 463, 463, 463, 463, 467, 467, 467, 467, 491, 491, 491, 491, 515, 515, 515, 515, 516, 516, 516, 516, 554, 554, 554, 554, 575, 575, 575, 575, 684, 684, 684, 684, 700, 700, 700, 700, 708, 708, 708, 708, 736, 736, 736, 736, 791, 791, 791, 791, 797, 797, 797, 797], "M": [51, 51, 52, 52, 60, 60, 60, 60, 73, 73, 75, 75, 84, 84, 87, 87, 94, 94, 97, 97, 107, 107, 108, 108, 110, 110, 114, 114, 120, 120, 128, 128, 133, 133, 133, 133, 138, 138, 139, 139, 151, 151, 151, 151, 163, 163, 166, 166, 169, 169, 173, 173, 175, 175, 180, 180, 186, 186, 188, 188, 192, 192, 194, 194, 210, 210, 213, 213, 216, 216, 222, 222, 229, 229, 231, 231, 284, 284, 285, 285, 289, 289, 295, 295, 303, 303, 309, 309, 321, 321, 323, 323, 328, 328, 329, 329, 380, 380, 382, 382, 384, 384, 393, 393, 404, 404, 407, 407, 424, 424, 427, 427, 433, 433, 438, 438, 461, 461, 461, 461, 468, 468, 468, 468, 491, 491, 492, 492, 510, 510, 512, 512, 520, 520, 522, 522, 550, 550, 555, 555, 572, 572, 577, 577, 685, 685, 685, 685, 696, 696, 697, 697, 708, 708, 710, 710, 738, 738, 740, 740, 789, 789, 792, 792, 796, 796, 798, 798]}, "dispersion_cm-1": {"(ζ, 0, 0)": {"ζ = 0": [0, 0, 0, 47, 47, 58, 58, 58, 70, 79, 79, 81, 87, 87, 89, 95, 95, 96, 96, 98, 99, 99, 99, 112, 116, 116, "…", 788, 793, 795, 795, 798, 800], "ζ = 1/4*": [21, 22, 36, 49, 56, 56, 61, 63, 68, 75, 78, 79, 82, 86, 88, "…", 793, 795, 796, 798, 799], "ζ = 1/2": [37, 37, 43, 43, 66, 66, 67, 67, 70, 70, 76, 76, 80, 80, 88, 88, 94, 94, 96, 96, 104, 104, 110, 110, 113, 113, 114, 114, 122, 122, "…", 742, 742, 787, 787, 792, 792, 796, 796, 797, 797]}, "(ζ, ζ, 0)": {"ζ = 0": [0, 0, 0, 47, 47, 58, 58, 58, 70, 79, 79, 81, 87, 87, 89, 95, 95, 96, 96, 98, 99, 99, 99, 112, 116, 116, "…", 788, 793, 795, 795, 798, 800], "ζ = 1/4*": [28, 31, 49, 53, 56, 60, 63, 66, 66, 71, 76, 77, 81, 84, 88, "…", 793, 795, 796, 798, 799], "ζ = 1/2": [51, 51, 51, 51, 60, 60, 61, 61, 73, 73, 75, 75, 84, 84, 87, 87, 94, 94, 97, 97, 107, 107, 108, 108, 110, 110, 114, 114, 120, 120, "…", 740, 740, 789, 789, 792, 792, 796, 796, 798, 798]}, "(ζ, ζ, ζ)": {"ζ = 0": [0, 0, 0, 47, 47, 58, 58, 58, 70, 79, 79, 81, 87, 87, 89, 95, 95, 96, 96, 98, 99, 99, 99, 112, 116, 116, "…", 788, 793, 795, 795, 798, 800], "ζ = 1/4*": [32, 34, 54, 54, 55, 60, 64, 66, 71, 72, 74, 79, 79, 85, 90, "…", 793, 795, 797, 797, 799], "ζ = 1/2": [50, 50, 50, 50, 52, 52, 52, 52, 79, 79, 79, 79, 92, 92, 92, 92, 92, 92, 92, 92, 107, 107, 107, 107, 109, 109, 109, 109, 125, 125, 125, 125, 135, 135, 135, 135, 137, 137, 137, 137, 155, 155, 155, 155, 166, 166, 166, 166, 166, 166, 166, 166, 175, 175, 175, 175, 191, 191, 191, 191, "…", 700, 700, 700, 700, 708, 708, 708, 708, 736, 736, 736, 736, 791, 791, 791, 791, 797, 797, 797, 797]}}, "density_of_states": {"bin_width_cm-1": 40, "percent_of_modes": [1, 7, 10, 10, 12, 7, 2, 7, 4, 5, 7, 5, 6, 4, 2, 0, 0, 7, 2, 5]}, "mean_frequency_cm-1": 339, "mean_frequency_by_element_cm-1": {"Cu": 198, "Se": 252, "O": 431}, "debye_temperature_of_the_mean_frequency_K": 651, "widest_gap_cm-1": 96, "branch_groups": [{"branches": 76, "range_cm-1": [0, 248], "kinetic_energy_percent": {"Cu": 49, "O": 30, "Se": 21}}, {"branches": 20, "range_cm-1": [261, 330], "kinetic_energy_percent": {"O": 51, "Cu": 36, "Se": 12}}, {"branches": 12, "range_cm-1": [373, 409], "kinetic_energy_percent": {"O": 83, "Se": 10}}, {"branches": 8, "range_cm-1": [422, 444], "kinetic_energy_percent": {"O": 87}}, {"branches": 8, "range_cm-1": [457, 470], "kinetic_energy_percent": {"O": 92}}, {"branches": 4, "range_cm-1": [481, 498], "kinetic_energy_percent": {"O": 84, "Cu": 11}}, {"branches": 8, "range_cm-1": [507, 535], "kinetic_energy_percent": {"O": 87, "Cu": 10}}, {"branches": 4, "range_cm-1": [548, 555], "kinetic_energy_percent": {"O": 94}}, {"branches": 4, "range_cm-1": [565, 584], "kinetic_energy_percent": {"O": 86, "Cu": 12}}, {"branches": 4, "range_cm-1": [680, 687], "kinetic_energy_percent": {"O": 86, "Se": 13}}, {"branches": 8, "range_cm-1": [693, 717], "kinetic_energy_percent": {"O": 84, "Se": 15}}, {"branches": 4, "range_cm-1": [733, 751], "kinetic_energy_percent": {"O": 85, "Se": 15}}, {"branches": 8, "range_cm-1": [787, 800], "kinetic_energy_percent": {"O": 91}}], "zero_point_energy_meV_per_atom": 63.1, "vibrational_free_energy_meV_per_atom": {"50 K": 63, "100 K": 61, "200 K": 49, "298 K": 30, "600 K": -65, "1000 K": -247}, "vibrational_entropy_J_per_K_mol_atoms": {"50 K": 2.0, "100 K": 6.5, "200 K": 15.1, "298 K": 22.2, "600 K": 37.3, "1000 K": 49.4}, "isochoric_heat_capacity_J_per_K_mol_atoms": {"50 K": 4.0, "100 K": 9.2, "200 K": 15.8, "298 K": 19.4, "600 K": 23.2, "1000 K": 24.3}, "isochoric_specific_heat_at_298_K_J_per_g_K": 0.503, "mean_on_site_force_constant_N_per_m": {"Cu": 193, "Se": 504, "O": 219}, "rms_displacement_along_one_axis_at_298_K_Å": {"Cu": 0.093, "Se": 0.091, "O": 0.119}, "rms_displacement_along_one_axis_at_0_K_Å": {"Cu": 0.043, "Se": 0.039, "O": 0.063}}, "measured": ["Measured: highest zone-centre phonon 831 cm⁻¹ (cubic P2_13, single crystal, 20 K, IR reflectance)."], "ground_state": {"method": "r²SCAN", "program": "dft", "energy_above_hull_meV_per_atom": 8, "magnetic_order": "ferrimagnetic"}, "notes_on_the_results": {"notes": ["The zone's boundary is listed only where a wave doubles the cell. The softest mode there has 44% of its kinetic energy on Cu, 31% on O and 26% on Se, and moves the atoms mostly across the wavevector. O moves furthest.", "The remaining notes are on the crystal's structure and ground state.", "The crystal lies 8 meV per atom above another structure of this formula, one from the Materials Project in space group P2_1/c.", "Without a U, the gap in r²SCAN of a compound with moments on an open d shell can be several times too narrow."]}, "run_times": {"this_property": ["r²SCAN single point, 127 runs (spin-polarised): from 20 s (56 atoms, 32 k-points) to 10 min (112 atoms, 16 k-points) on 16 vCPUs, summing to 8.8 h.", "PBEsol+U single point, 3 runs (56 atoms, spin-polarised): from 32 s (3×3×3 k-mesh) to 50 s (54 k-points) on 16 vCPUs (Intel Xeon), summing to 1.9 min.", "PBEsol+U search for the lowest filling of the orbitals (56 atoms, 4 k-points, spin-polarised, light settings): 62 s on 4 vCPUs (Intel Xeon).", "PBEsol+U relaxation (56 atoms, 3×3×3 k-mesh, spin-polarised, 6 steps): 22 s on 16 vCPUs (AMD EPYC).", "PBEsol+U single point with band energies, 2 runs (56 atoms, 54 k-points, spin-polarised): 74 s (bands at 13 k-points) and 2.0 min (bands at 33 k-points) on 16 vCPUs (Intel Xeon).", "PBEsol+U DFPT permittivity and Born charges with their ground state (56 atoms, 3×3×3 k-mesh, further k-points of its own for the field's response, spin-polarised): 2.7 min on 16 vCPUs (Intel Xeon).", "phonopy, phonon spectrum and thermal properties from given force constants (56 atoms): 7 s on 4 vCPUs (AMD EPYC).", "phonopy, phonon density of states from given force constants (56 atoms): 3 s on 4 vCPUs (AMD EPYC).", "phonopy, phonon dispersion from given force constants (56 atoms): 3 s on 4 vCPUs (AMD EPYC).", "Together these used 142 vCPU-hours."]}}